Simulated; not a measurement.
{"formula": "C8H7BrO", "space_group": "Cc", "property": "Bader charges", "method": {"name": "r²SCAN+rVV10, with Bader's analysis of the density", "program": "our DFT code", "known_error": "In our tests on over 100 crystals, our DFT code's and VASP's mean charges of an element differed by 0.01 e in the median, and by about 0.3 e at most, in perchlorates, where our DFT code's match a calculation with all the electrons."}, "notes": ["Sites are numbered by element in the order of the structure's list, and are given only where an element's atoms differ by 0.05 e or more.", "A Bader charge is not an oxidation state: in a salt it's usually smaller, and in an alloy it also counts how the atoms share the space.", "Our own script averages the atoms' charges, and gives any maximum of the density on a bond between two like atoms of a non-metal or metalloid to those atoms.", "The remaining notes are on the crystal's structure and ground state.", "In a crystal of molecules, the gap in r²SCAN+rVV10 was typically 35 to 45% narrower than by G₀W₀ in our tests."], "structure": {"cell": {"a": 18.412, "b": 6.743, "c": 5.795, "beta": 95.91}, "sites": [["C", "4a", 0, 0.1784, 0], ["C", "4a", 0.0335, 0.3209, 0.5731], ["C", "4a", 0.0723, 0.1932, 0.9543], ["C", "4a", 0.0898, 0.2627, 0.7397], ["C", "4a", 0.1667, 0.2711, 0.6826], ["C", "4a", 0.226, 0.2254, 0.8719], ["C", "4a", 0.4452, 0.2629, 0.3315], ["C", "4a", 0.4611, 0.1904, 0.1175], ["H", "4a", 0.0476, 0.3758, 0.4079], ["H", "4a", 0.1147, 0.1517, 0.0891], ["H", "4a", 0.2263, 0.0659, 0.909], ["H", "4a", 0.2175, 0.3027, 1.0321], ["H", "4a", 0.2787, 0.2663, 0.8172], ["H", "4a", 0.4175, 0.1447, -0.0116], ["H", "4a", 0.4864, 0.3776, 0.6651], ["O", "4a", 0.1804, 0.3091, 0.4847], ["Br", "4a", 0.3468, 0.2813, 0.398]], "relaxed_in": "r²SCAN+rVV10", "starting_structure": "a measured one from the Crystallography Open Database"}, "values": {"mean_charges_e": {"C": 0.09, "H": 0.07, "O": -1.2, "Br": -0.05}, "charges_of_unlike_sites_e": {"C1": 0.01, "C2": -0.03, "C3": -0.04, "C4": -0.03, "C5": 1.01, "C6": -0.07, "C7": -0.13, "C8": 0.0}, "mean_basin_volumes_Å3": {"C": 10.0, "H": 6.3, "O": 18.4, "Br": 36.9}}, "ground_state": {"method": "r²SCAN+rVV10", "program": "our DFT code", "energy_above_hull_meV_per_atom": 197, "magnetic_order": "none"}, "notes_on_the_results": {"notes": ["The remaining notes are on the crystal's structure and ground state.", "Its volume ends 6% smaller than in the measured structure from which it began. The calculation leaves out thermal and zero-point expansion."]}, "run_times": {"this_property": ["Our DFT code, r²SCAN+rVV10 single point with Bader charges (34 atoms, 120 k-points): 19 s on 16 vCPUs (AMD EPYC)."]}}